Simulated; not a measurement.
{"formula": "Ir5Pt", "space_group": "Cmmm", "property": "Mössbauer parameters", "of": {"nucleus": "193Ir"}, "method": {"name": "r²SCAN", "program": "dft", "known_error": "These runs use's own PAW data, which differ from the ground state's."}, "notes": ["Spin–orbit coupling is left out, which can move the gradients at and beside Ir and Pt. In our tests it moved some heavy elements' by next to nothing, and Bi's in Bi₂Se₃ by over half."], "caution": "Some of these results are doubtful; see the notes after them.", "values": {"sites": {"Ir1": {"isomer_shift_mm_per_s": -0.32, "quadrupole_splitting_mm_per_s": -0.25, "Vzz_1e21_V_per_m2": -1.64, "asymmetry": 0.08, "Vzz_axis": "along b"}, "Ir2": {"isomer_shift_mm_per_s": -0.07, "quadrupole_splitting_mm_per_s": 0.24, "Vzz_1e21_V_per_m2": 1.49, "asymmetry": 0.49, "Vzz_axis": "along c"}, "Ir3": {"isomer_shift_mm_per_s": -0.02, "quadrupole_splitting_mm_per_s": 0.31, "Vzz_1e21_V_per_m2": 1.87, "asymmetry": 0.66, "Vzz_axis": "along a"}}, "mean_isomer_shift_mm_per_s": -0.1}, "structure": {"cell": {"a": 3.856, "b": 11.606, "c": 3.857}, "sites": [["Ir", "2a", 0, 0, 0], ["Ir", "4i", 0, 0.3314, 0], ["Ir", "4j", 0, 0.1708, 0.5], ["Pt", "2c", 0.5, 0, 0.5]], "relaxed_in": "r²SCAN", "starting_structure": "a calculated one from the Alexandria database"}, "ground_state": {"method": "r²SCAN", "program": "dft", "energy_above_hull_meV_per_atom": 46, "magnetic_order": "none"}, "notes_on_the_results": {"notes": ["The parameters are for atoms at rest. Velocities are for the γ ray of 73 keV. The splitting has the sign of eQVzz, for the ground level's tabulated quadrupole moment Q of +751 mb (Stone, IAEA, INDC(NDS)-0833, 2021). A site's number counts its element's sites in the structure's order.", "At Ir1, a coarser mesh of k-points changes the quadrupole splitting by 0.05 mm/s.", "At Ir2, a coarser mesh of k-points changes the quadrupole splitting by 0.03 mm/s.", "At Ir3, a coarser mesh of k-points changes the quadrupole splitting by 0.06 mm/s.", "By Löwdin's projections in the DFT code, Ir1's d orbitals hold 7.91 electrons, and dxy + dx²−y² − (dxz + dyz)/2 − dz² is +0.02, with z along the axis of Vzz; Ir2's d orbitals hold 7.87 electrons, and dxy + dx²−y² − (dxz + dyz)/2 − dz² is 0.00, with z along the axis of Vzz; Ir3's d orbitals hold 7.85 electrons, and dxy + dx²−y² − (dxz + dyz)/2 − dz² is +0.01, with z along the axis of Vzz. These counts move charge from anions to cations, so they compare only between sites with like neighbours, and to about 0.03 electron. A positive imbalance makes Vzz more positive, but uneven p orbitals, which aren't counted, often outweigh it.", "The isomer shift is against Ir metal, from the density at the nucleus by a straight line that is fitted to the measured shifts of 7 sites. So few sites make the known error itself unsure, and five of them are complex ions, which we calculated in salts of our own choice.", "The remaining notes are on the crystal's structure and ground state.", "Another structure of this formula, one from Alexandria in space group P4/mmm, lies 16 meV per atom below the crystal."]}, "run_times": {"this_property": ["r²SCAN single point with electric field gradients (6 atoms, 4,500 k-points): 71 s on 4 vCPUs (Intel Xeon).", "r²SCAN single point with electric field gradients on a coarser k-mesh as a check (6 atoms, 2,112 k-points): 50 s on 4 vCPUs (Intel Xeon).", "r²SCAN single point (6 atoms, 972 k-points): 47 s on 4 vCPUs (Intel Xeon).", "Together these used 11 vCPU-minutes."]}}